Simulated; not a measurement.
{"fragment": "Al(C2H5)2F", "formula": "AlC4H10F", "face": "D0₂₃-ZrAl₃(110)", "about": "Part of a network of reactions for the thermal atomic layer deposition of ZrAl3 on itself. The slab was cut from the crystal at rev-vdW-DF2's lattice (a = 4.007, c = 17.296 Å), and is 8.6 Å thick, with its lowest 57% of atoms held and Al outermost. In rev-vdW-DF2 it had the lowest surface energy of 26 endings of 5 low-index faces that aren't polar, each in its smallest cell, at chemical potentials midway between those of the film's equilibria with its two neighbouring solids. In rev-vdW-DF2's tests of this slab with Cl, CO and an adatom, a finer k-mesh than the energies' moved an energy of adsorption by up to 0.03 eV (1.9%), a wider cell (where the site was the same) by 0.01 eV (0.7%), and more held layers by 0.05 eV (3.6%), where the percentages are of those energies' mean size. The film is taken to be this form of the crystal, though it may grow in another, or be amorphous.", "method": "Plane-wave PAW DFT. rev-vdW-DF2 made the structures and vibrations, from starts that learned potentials proposed, and r²SCAN+rVV10, optB88-vdW and RPBE are single points on those structures. optB88-vdW is close kin to rev-vdW-DF2, so their agreement shows little, and RPBE has no dispersion, so it binds large fragments too weakly. A star marks what is adsorbed. Each fragment is alone in its cell on a clean face, where a film that grows is crowded and rough. Energies are electronic, with no zero-point energy unless they say so. The slab is Al66Zr18, with its lowest 48 atoms held, in a cell of 1.47 nm² by 27.5 Å, with a dipole correction. Its k-mesh is 2×2 shifted for structures and 3×3 shifted for energies, which are extrapolated from a Gaussian smearing of 0.2 eV. Each energy had a search for lower electronic states. rev-vdW-DF2's also tested for a magnet, and the other methods have spin only where it found one. Free molecules and solids were relaxed in rev-vdW-DF2 too, in cells and meshes of their own, and each method has one cutoff for them and the slab. Atoms count as bonded within 1.22 times the sum of their covalent radii plus 0.1 Å, and hollows of different stacking aren't told apart. Wavenumbers are with the slab held still, so by the reduced mass the stretch of a bond to one of its atoms is too low, by up to about half where that atom is much the lighter.", "search": "The learned potential PET-MAD relaxed 112 starts, which were made by docking it at random sites. It then tried 96 changes to the lowest. Another learned potential relaxed 144 more starts. DFT relaxed 5 of the proposed structures.", "known_errors": ["Against 9 binding energies of H, O and small molecules on Ru, Rh and Ir, derived from measurements, the mean absolute error was 0.33 eV (29% of the mean size) in rev-vdW-DF2, 0.49 (43%) in r²SCAN+rVV10, 0.33 (29%) in optB88-vdW and 0.29 (25%) in RPBE. In rev-vdW-DF2, all of them were too strong. RPBE's error is mostly that of NH₃ and two alkanes, which it binds too weakly or not at all. In rev-vdW-DF2, 7 differences between them of over 0.2 eV (0.61 on average) were 25% off, and 100% had the right sign. So rev-vdW-DF2 missed our pass mark (0.2 eV and 25%, with differences under 50% off and 85% right in sign). Trends between faces are barely tested. No measured case had a halogen, a precursor or a large ligand, or was on Mo or a compound.", "In all 26 whole reactions that were checked against tabulated enthalpies (of metal halides, carbonyls and RuO₄), all four methods put the way from the gaseous precursor to the film too far uphill, by a mean 1.6 to 1.9 eV a molecule (47% to 57% of the mean size). Their spread doesn't show this error, and how it's shared among the steps is unknown.", "A random 75 early fragments were searched again, about three times as hard and from another seed. In rev-vdW-DF2 that found a state over 0.1 eV lower (3% of a mean formation energy) in 6 of them, by at most 0.8 eV. The larger ones among them had had about 50 to 65 starts on PET-MAD, where later ones have 112."], "first_starts_that_became_something_else_on_PET-MAD": {"Al(C2H5)F* + C2H5*": 5}, "adsorption_energy_eV": {"reaction": "Al(C2H5)2F(g) → Al(C2H5)2F*", "rev-vdW-DF2": -1.69, "r²SCAN+rVV10": -1.95, "optB88-vdW": -1.69, "RPBE": -0.71, "range": "1.24 eV, 82% of their mean size (0.26 eV without RPBE)", "signs": "agree"}, "formation_energy_eV": {"reaction": "Al(solid) + 4 CH4(g) + HF(g) → Al(C2H5)2F* + 3.5 H2(g)", "rev-vdW-DF2": -0.18, "r²SCAN+rVV10": -0.13, "optB88-vdW": -0.43, "RPBE": 1.22, "range": "1.65 eV, 337% of their mean size (0.30 eV without RPBE)", "signs": "differ, but only by RPBE's"}, "desorption": {"about": "Whole, by detailed balance with an ideal gas, assuming that every collision sticks with no barrier, on 15 sites a nm². It may react sooner. The adsorbate's atoms vibrate harmonically on a rigid slab, with imaginary modes and those under 50 cm⁻¹ raised to that, which understates the entropy of what is loosely bound.", "°C": [200, 300, 400], "rev-vdW-DF2_zero_point_change_on_adsorbing_eV": 0.0, "free_energy_of_adsorption_at_10_Pa_eV": {"rev-vdW-DF2": [-0.27, 0.02, 0.3], "r²SCAN+rVV10": [-0.53, -0.24, 0.05], "optB88-vdW": [-0.27, 0.02, 0.3], "RPBE": [0.71, 1.0, 1.29]}, "log10_rate_constant_per_s": {"rev-vdW-DF2": [1.0, 4.0, 6.1], "r²SCAN+rVV10": [-1.7, 1.7, 4.2], "optB88-vdW": [1.0, 4.0, 6.1], "RPBE": [11.5, 12.7, 13.5], "range": [13.2, 11.0, 9.3], "range_without_RPBE": [2.7, 2.3, 1.9]}}, "in_rev-vdW-DF2": {"bonded": "Al to 2 Al and 1 Zr; C to 1 Al; F to 1 Al", "bonds_to_the_slab_Å": {"Al1–Al(s)": [2.62, 2.76], "Al1–Zr(s)": [2.94], "C2–Al(s)": [2.16], "F16–Al(s)": [1.88]}, "own_bonds_Å": {"Al1–C2": 2.31, "C2–C5": 1.53, "Al1–C9": 1.98, "C9–C12": 1.53, "Al1–F16": 1.88}, "bader_charge_e": -1.13, "bader_charges_e": {"Al1": 1.35, "C2": -0.81, "C5": 0.03, "C9": -0.65, "C12": 0.03, "F16": -0.97}, "work_function_eV": {"clean": 4.21, "with_it": 4.04}, "d_band_centre_of_the_bonded_atoms_when_clean_eV": 1.24, "largest_move_of_a_slab_atom_Å": 0.14, "wavenumbers_cm-1": "41 49 72 77 111 115 136 154 168 195 219 235 243 290 359 377 427 502 581 597 870 900 933 945 984 987 1164 1171 1191 1212 1360 1362 1384 1393 1417 1438 1448 1458 2878 2893 2894 2904 2922 2926 2954 2979 2984 2995", "poses_and_their_eV_above_it_on_the_structures_mesh": [["Al to 2 Al and 1 Zr; C to 1 Al; F to 1 Al", 0.0], ["Al to 4 Al and 1 Zr; C to 1 Al; F to 1 Al", 0.05], ["Al to 2 Al and 1 Zr; C to 1 Al; F to 1 Al", 0.06]], "structure_Å": "Al1 0.00 0.00 1.47; C2 2.17 -0.04 2.27; H3 3.06 -0.70 2.29; H4 1.52 -0.59 2.99; C5 2.53 1.33 2.86; H6 1.73 2.07 2.73; H7 3.43 1.75 2.38; H8 2.75 1.27 3.94; C9 -0.96 0.89 2.95; H10 -2.03 0.75 2.71; H11 -0.80 1.98 2.90; C12 -0.68 0.37 4.37; H13 0.35 0.58 4.69; H14 -1.34 0.85 5.12; H15 -0.84 -0.72 4.44; F16 -0.14 -1.84 1.83; Zr(s) -0.27 0.16 -1.46; Al(s) 2.24 -0.28 0.13; Al(s) 0.20 -2.36 0.05"}, "doubts": ["Some of these results are doubtful; see the notes after them."], "notes_on_the_results": {"doubts": ["In DFT 2 of its 5 starts didn't stay whole, and the lowest of those became Al(C2H5)F* + C2H5*, so this minimum may be a high and short-lived one, whose energy is no guide to how strongly the face binds it."]}, "run_times": ["a search for a fragment's poses with the learned potential PET-MAD (100 atoms): 995 s on 16 vCPUs (AMD EPYC).", "relaxations with a learned potential, and not DFT (100 atoms): 40 s on one shared H100.", "rev-vdW-DF2 relaxation of a slab, 6 runs (84 to 100 atoms): 34 to 474 s each on 16 vCPUs (AMD EPYC, Intel Xeon).", "rev-vdW-DF2 single point on a slab, with a search for lower electronic states, 4 runs (84 to 100 atoms): 20 to 345 s each on 16 vCPUs (AMD EPYC, Intel Xeon).", "r²SCAN+rVV10 single point on a slab, with a search for lower electronic states, 2 runs (84 to 100 atoms): 112 to 281 s each on 16 vCPUs (AMD EPYC, Intel Xeon).", "optB88-vdW single point on a slab, with a search for lower electronic states, 2 runs (84 to 100 atoms): 71 to 145 s each on 16 vCPUs (AMD EPYC, Intel Xeon).", "RPBE single point on a slab, with a search for lower electronic states, 2 runs (84 to 100 atoms): 30 to 56 s each on 16 vCPUs (AMD EPYC).", "rev-vdW-DF2 force constants of an adsorbate by finite differences in the DFT code, 3 runs (100 atoms): 360 to 475 s each on 16 vCPUs (AMD EPYC)."]}